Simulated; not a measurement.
{"formula": "BiInTe", "space_group": "Pnma", "property": "shifts of the vibrations at Γ with pressure", "method": {"name": "harmonic modes at Γ, from force constants by displacements in r²SCAN+rVV10, in cells with 2% less and more volume, with the shape and atoms relaxed", "program": "The DFT code, with our own scripts for the modes and their slopes", "known_error": "In our tests on 14 insulators without moments, half of 62 measured slopes, all under 10 cm⁻¹ per GPa, were met within 0.4, and nine in ten within 1.1."}, "notes": ["A Grüneisen parameter is −d ln ν/d ln V, and a slope is that times the frequency over the bulk modulus, both at zero pressure and 0 K.", "Under 50 cm⁻¹ neither a Grüneisen parameter nor a slope counts as a value, since a small error in the forces can change them much.", "In our tests, two codes' Grüneisen parameters differed by up to 0.15 for lines above 170 cm⁻¹, and mostly by up to 0.4 for those from 90 to 150, and none under 90 was compared. For a line near 90 cm⁻¹ that pressure softens fast, they were −5.9 and −4.4.", "Polar modes are taken at their transverse frequencies.", "The vibrations are calculated without spin–orbit coupling, which can shift them with such heavy atoms.", "The remaining notes are on the crystal's structure and ground state.", "The ground state's two gaps alone don't show whether spin–orbit coupling has inverted the bands.", "Without spin–orbit coupling, the gap in r²SCAN+rVV10 of a compound of Pb, Bi or Po can be far wider than the real one, as it is in PbTe and Bi₂Te₃.", "With spin–orbit coupling a gap in r²SCAN+rVV10 is usually too narrow, unless the bands are inverted, so it needn't be nearer the real one than the gap without."], "values": {"highest_mode_slope_cm-1_per_GPa": 3.6, "highest_mode_gruneisen_parameter": 0.43, "least_gruneisen_parameter_of_modes_from_50_cm-1": -0.5, "modes": [{"frequency_cm-1": 25, "symmetry": "Au", "allowed_in": "neither Raman nor infrared", "gruneisen_parameter": null, "slope_cm-1_per_GPa": null, "kinetic_energy_and_motion": "Bi 89%"}, {"frequency_cm-1": 27, "symmetry": "Ag", "allowed_in": "Raman", "gruneisen_parameter": null, "slope_cm-1_per_GPa": null, "kinetic_energy_and_motion": "In 43%, Te 42%, Bi 15%"}, {"frequency_cm-1": 30, "symmetry": "B3u", "allowed_in": "infrared", "gruneisen_parameter": null, "slope_cm-1_per_GPa": null, "kinetic_energy_and_motion": "Bi 87%"}, {"frequency_cm-1": 31, "symmetry": "B3g", "allowed_in": "Raman", "gruneisen_parameter": null, "slope_cm-1_per_GPa": null, "kinetic_energy_and_motion": "In 50%, Te 50%"}, {"frequency_cm-1": 39, "symmetry": "B2u", "allowed_in": "infrared", "gruneisen_parameter": null, "slope_cm-1_per_GPa": null, "kinetic_energy_and_motion": "Bi 54%, In 24%, Te 22%"}, {"frequency_cm-1": 40, "symmetry": "B1u", "allowed_in": "infrared", "gruneisen_parameter": null, "slope_cm-1_per_GPa": null, "kinetic_energy_and_motion": "Bi 80%"}, {"frequency_cm-1": 48, "symmetry": "B2g", "allowed_in": "Raman", "gruneisen_parameter": null, "slope_cm-1_per_GPa": null, "kinetic_energy_and_motion": "Te 44%, In 32%, Bi 24%"}, {"frequency_cm-1": 49, "symmetry": "B1g", "allowed_in": "Raman", "gruneisen_parameter": null, "slope_cm-1_per_GPa": null, "kinetic_energy_and_motion": "In 60%, Te 40%"}, {"frequency_cm-1": 49, "symmetry": "Au", "allowed_in": "neither Raman nor infrared", "gruneisen_parameter": null, "slope_cm-1_per_GPa": null, "kinetic_energy_and_motion": "In 54%, Te 35%"}, {"frequency_cm-1": 51, "symmetry": "B1u", "allowed_in": "infrared", "gruneisen_parameter": -0.5, "slope_cm-1_per_GPa": -1.2, "kinetic_energy_and_motion": "In 43%, Bi 31%, Te 26%"}, {"frequency_cm-1": 56, "symmetry": "B2g", "allowed_in": "Raman", "gruneisen_parameter": -0.1, "slope_cm-1_per_GPa": -0.2, "kinetic_energy_and_motion": "Te 39%, In 39%, Bi 22%"}, {"frequency_cm-1": 60, "symmetry": "B3u", "allowed_in": "infrared", "gruneisen_parameter": 0.5, "slope_cm-1_per_GPa": 1.4, "kinetic_energy_and_motion": "Te 46%, In 31%, Bi 23%"}, {"frequency_cm-1": 65, "symmetry": "Ag", "allowed_in": "Raman", "gruneisen_parameter": 0.0, "slope_cm-1_per_GPa": 0.1, "kinetic_energy_and_motion": "In 43%, Te 32%, Bi 25%"}, {"frequency_cm-1": 88, "symmetry": "B1u", "allowed_in": "infrared", "gruneisen_parameter": 0.7, "slope_cm-1_per_GPa": 2.7, "kinetic_energy_and_motion": "Te 69%, Bi 28%"}, {"frequency_cm-1": 91, "symmetry": "Ag", "allowed_in": "Raman", "gruneisen_parameter": 0.7, "slope_cm-1_per_GPa": 2.8, "kinetic_energy_and_motion": "Te 57%, Bi 42%"}, {"frequency_cm-1": 104, "symmetry": "B3u", "allowed_in": "infrared", "gruneisen_parameter": 0.2, "slope_cm-1_per_GPa": 1.1, "kinetic_energy_and_motion": "Te 61%, Bi 32%"}, {"frequency_cm-1": 107, "symmetry": "B3g", "allowed_in": "Raman", "gruneisen_parameter": 0.2, "slope_cm-1_per_GPa": 1.1, "kinetic_energy_and_motion": "Bi 99%"}, {"frequency_cm-1": 107, "symmetry": "B1g", "allowed_in": "Raman", "gruneisen_parameter": 0.2, "slope_cm-1_per_GPa": 1.2, "kinetic_energy_and_motion": "Bi 99%"}, {"frequency_cm-1": 109, "symmetry": "B2g", "allowed_in": "Raman", "gruneisen_parameter": 0.2, "slope_cm-1_per_GPa": 0.8, "kinetic_energy_and_motion": "Bi 49%, Te 48%"}, {"frequency_cm-1": 124, "symmetry": "Ag", "allowed_in": "Raman", "gruneisen_parameter": 0.2, "slope_cm-1_per_GPa": 1.1, "kinetic_energy_and_motion": "Bi 97%"}, {"frequency_cm-1": 126, "symmetry": "B2g", "allowed_in": "Raman", "gruneisen_parameter": 0.2, "slope_cm-1_per_GPa": 1.3, "kinetic_energy_and_motion": "Bi 89%"}, {"frequency_cm-1": 131, "symmetry": "B2u", "allowed_in": "infrared", "gruneisen_parameter": 0.3, "slope_cm-1_per_GPa": 2.0, "kinetic_energy_and_motion": "In 50%, Te 50%; stretches In–Te"}, {"frequency_cm-1": 131, "symmetry": "B3g", "allowed_in": "Raman", "gruneisen_parameter": 0.4, "slope_cm-1_per_GPa": 2.2, "kinetic_energy_and_motion": "Te 50%, In 49%; stretches In–Te"}, {"frequency_cm-1": 137, "symmetry": "Au", "allowed_in": "neither Raman nor infrared", "gruneisen_parameter": 0.7, "slope_cm-1_per_GPa": 4.1, "kinetic_energy_and_motion": "Te 60%, In 40%; stretches In–Te"}, {"frequency_cm-1": 137, "symmetry": "B1g", "allowed_in": "Raman", "gruneisen_parameter": 0.7, "slope_cm-1_per_GPa": 4.3, "kinetic_energy_and_motion": "Te 60%, In 39%; stretches In–Te"}, {"frequency_cm-1": 142, "symmetry": "B1u", "allowed_in": "infrared", "gruneisen_parameter": 0.0, "slope_cm-1_per_GPa": 0.1, "kinetic_energy_and_motion": "Te 54%, In 45%; stretches In–Te"}, {"frequency_cm-1": 144, "symmetry": "Ag", "allowed_in": "Raman", "gruneisen_parameter": 0.1, "slope_cm-1_per_GPa": 0.6, "kinetic_energy_and_motion": "Te 54%, In 44%; stretches In–Te"}, {"frequency_cm-1": 145, "symmetry": "B3u", "allowed_in": "infrared", "gruneisen_parameter": 0.1, "slope_cm-1_per_GPa": 0.6, "kinetic_energy_and_motion": "In 61%, Te 39%; stretches In–Te"}, {"frequency_cm-1": 150, "symmetry": "B2g", "allowed_in": "Raman", "gruneisen_parameter": 0.0, "slope_cm-1_per_GPa": 0.1, "kinetic_energy_and_motion": "In 60%, Te 34%; stretches In–Te"}, {"frequency_cm-1": 163, "symmetry": "B1u", "allowed_in": "infrared", "gruneisen_parameter": 0.7, "slope_cm-1_per_GPa": 5.5, "kinetic_energy_and_motion": "In 72%; stretches In–Bi and In–Te"}, {"frequency_cm-1": 166, "symmetry": "B3u", "allowed_in": "infrared", "gruneisen_parameter": 0.6, "slope_cm-1_per_GPa": 4.4, "kinetic_energy_and_motion": "In 68%, Te 21%; stretches In–Bi and In–Te"}, {"frequency_cm-1": 167, "symmetry": "Ag", "allowed_in": "Raman", "gruneisen_parameter": 0.6, "slope_cm-1_per_GPa": 5.0, "kinetic_energy_and_motion": "In 67%, Bi 19%; stretches In–Bi and In–Te"}, {"frequency_cm-1": 178, "symmetry": "B2g", "allowed_in": "Raman", "gruneisen_parameter": 0.43, "slope_cm-1_per_GPa": 3.6, "kinetic_energy_and_motion": "In 65%, Te 25%; stretches In–Te and In–Bi"}], "bulk_modulus_GPa": 21, "percent_change_of_axes_for_1_percent_of_volume": {"a": 0.05, "b": 0.0, "c": 0.94}}, "structure": {"cell": {"a": 17.417, "b": 4.414, "c": 5.393}, "sites": [["Bi", "4c", 0.0322, 0.25, 0.1655], ["In", "4c", 0.1699, 0.25, 0.8651], ["Te", "4c", 0.3261, 0.25, 0.0216]], "relaxed_in": "r²SCAN+rVV10", "starting_structure": "a calculated one from the Open Quantum Materials Database"}, "ground_state": {"method": "r²SCAN+rVV10", "program": "dft", "energy_above_hull_meV_per_atom": 0, "magnetic_order": "none"}, "notes_on_the_results": {"notes": ["A separate calculation of its harmonic spectrum, by frozen waves, found no imaginary mode at its own wavevectors."]}, "run_times": {"this_property": ["r²SCAN+rVV10 relaxation in a fixed cell, 6 runs (12 atoms, 112 k-points): from 17 s to 30 s (both of those: 4 steps) on 16 vCPUs, summing to 2.1 min.", "r²SCAN+rVV10 finite-difference Γ-point phonons with their ground state, 4 runs (12 atoms): from 1.7 min (112 k-points) to 6.8 min (396 k-points) on 16 vCPUs (AMD EPYC), summing to 17 min.", "Together these used 5.2 vCPU-hours."]}}